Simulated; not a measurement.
{"material": "amorphous Al₃₅Y₂₃B₂₁Si₂₁ oxide", "family": "silicate glasses and oxynitrides", "design": {"base": "Al", "second": "Y", "second_percent": 23, "third": "B", "third_percent": 21, "fourth": "Si", "fourth_percent": 21, "nitrogen": 0}, "nominal_atomic_percent": {"Al": 13.44, "B": 8.06, "O": 61.61, "Si": 8.06, "Y": 8.83}, "method": "One cell of this glass, which learned potentials quenched from the melt and DFT then relaxed. One cell's values scatter about the glass's. Springs kept the hot anions from pairing. So fast a quench leaves more disorder than a real glass has, and the composition may really crystallise or unmix. VASP then calculated the cells in r²SCAN+rVV10 at one k-point, without spin. A cell counts as relaxed if no force is over 0.15 eV/Å. A learned potential proposes how the ions follow a strain or a field, and directions in which it slides are pinned. That can leave one cell's modulus a fifth too high. The moduli are Voigt's averages, an upper bound. Neighbours are counted within 1.32 times the cation's usual distance to its three nearest anions, and their means are over the cations. The mean bond length averages each kind of bond's median. The formation energy is from the elements' crystals and molecules, whose runs had their own cutoff and k-meshes, with no correction. The electrons' responses are plain r²SCAN's. The spectrum is of independent electrons on a finer mesh, with the empty bands raised by HSE06's shift. Tauc's line is fitted where α is 30,000 to 200,000 per cm, and no gap is given where it ends well below the cells' lowest transitions. The index is at 633 nm, from ε∞ in a finite field, with that spectrum's dispersion.", "check_against_measurements": {"summary": "Against measurements on dense films and bulk glasses of oxides and oxynitrides, this method's mean error, and its root-mean-square error in a change, were: density 1% low and 5% (45 cases); Young's modulus 18% low and 21% (29 cases); index 1% high and 3% (34 cases); dielectric constant κ 3% low and 37% (76 cases); Tauc gap 13% low and 23% (31 cases, and 1 with no value). Over amorphous materials of all sorts, they were 1% high and 2% for 50 bond lengths, and 1% high and 13% for 53 coordination numbers. No formation energy or thermal conductivity was compared.", "properties": {"density": {"bar": "met", "least_change_taken_as_resolved": "12%"}, "Young's modulus": {"bar": "missed, with an error in a change of 21% (23% among films), against a bar of 11% and 64% for predicting no change", "least_change_taken_as_resolved": "26%"}, "refractive index": {"bar": "missed, with an error in a change of 4.1% among films, against a bar of 3.5% and 19% for predicting no change", "least_change_taken_as_resolved": "7%"}, "dielectric constant κ": {"bar": "missed, with an error in a change of 37% (45% among films), against a bar of 15% and 90% for predicting no change", "least_change_taken_as_resolved": "45%"}, "Tauc gap": {"bar": "missed, with an error in a change of 23%, against a bar of 9% and 39% for predicting no change", "least_change_taken_as_resolved": "26%"}, "mean bond length": {"bar": "missed, with an error in a change of 2.7% among films, against a bar of 2% and 22% for predicting no change", "least_change_taken_as_resolved": "4%"}, "mean coordination number": {"bar": "missed, with an error in a change of 13% (15% among films), against a bar of 10% and 69% for predicting no change", "least_change_taken_as_resolved": "17%"}}}, "atoms_in_the_cell": {"Al": 13, "B": 8, "O": 61, "Si": 8, "Y": 9}, "density_g_per_cm3": 3.291, "youngs_modulus_gpa": 94.572, "mean_coordination": 4.658, "mean_bond_length_angstrom": 1.9, "formation_energy_ev_per_atom": -3.188, "bulk_modulus_gpa": 73.534, "shear_modulus_gpa": 36.78, "failures": [], "structure_from_the_learned_potential": {"cubic_cell_side_angstrom": 10.767, "positions_angstrom": {"Al": [[6.156, 10.544, 4.573], [2.386, 5.508, 5.147], [10.096, 6.804, 4.161], [9.524, 5.952, 8.202], [2.073, 5.77, 8.156], [1.1, 3.386, 1.431], [10.03, 9.742, 2.83], [5.412, 0.958, 1.663], [4.601, 10.302, 9.954], [8.102, 1.301, 3.325], [10.209, 0.907, 8.329], [7.703, 0.355, 10.408], [0.033, 8.203, 8.081]], "B": [[5.649, 5.417, 5.289], [1.221, 6.04, 0.99], [2.341, 0.757, 8.608], [1.368, 3.665, 6.551], [7.713, 7.915, 2.152], [0.001, 10.124, 6.428], [9.814, 3.384, 6.977], [3.765, 2.562, 2.793]], "O": [[8.695, 4.255, 1.162], [0.626, 0.282, 5.74], [4.832, 9.501, 3.887], [4.919, 2.618, 2.03], [9.091, 7.689, 8.192], [0.05, 10.247, 1.27], [2.334, 5.954, 1.82], [7.22, 1.243, 4.925], [0.061, 3.479, 2.894], [7.07, 7.545, 3.322], [0.806, 4.84, 0.513], [3.084, 0.797, 7.438], [5.894, 0.503, 0.027], [2.46, 6.527, 6.586], [3.558, 9.056, 6.475], [2.283, 10.418, 3.774], [0.413, 9.01, 9.529], [7.939, 3.099, 9.673], [7.403, 0.813, 8.637], [5.082, 0.444, 5.891], [4.862, 6.452, 1.85], [7.019, 9.178, 5.501], [0.378, 2.028, 0.679], [4.674, 5.014, 6.119], [2.92, 0.2, 9.743], [3.793, 2.135, 4.091], [6.586, 0.353, 2.813], [9.201, 2.294, 7.608], [0.655, 7.249, 0.726], [2.148, 3.774, 5.419], [9.572, 0.631, 9.908], [7.855, 9.396, 10.081], [6.449, 4.916, 0.078], [3.438, 6.54, 4.133], [6.566, 3.082, 7.343], [3.885, 0.032, 1.69], [3.534, 6.243, 9.006], [8.7, 8.826, 2.058], [8.822, 7.231, 5.305], [0.159, 3.025, 6.252], [6.195, 6.7, 5.555], [7.433, 7.14, 1.072], [9.353, 4.621, 7.127], [0.503, 8.812, 6.527], [1.09, 1.215, 8.576], [8.528, 1.018, 1.208], [9.691, 0.519, 3.532], [2.502, 2.821, 2.299], [0.464, 6.478, 8.384], [6.108, 4.628, 4.301], [9.183, 5.603, 3.189], [9.708, 10.322, 7.317], [5.152, 10.099, 8.271], [0.867, 6.216, 4.642], [4.102, 8.736, 10.558], [8.209, 3.091, 3.284], [8.813, 5.65, 9.765], [10.755, 8.425, 3.694], [2.969, 8.41, 2.41], [1.657, 4.118, 7.768], [6.162, 7.524, 8.485]], "Si": [[3.594, 9.891, 2.981], [7.597, 2.364, 8.264], [7.352, 7.698, 4.937], [3.476, 6.824, 2.539], [4.194, 10.456, 6.986], [10.092, 0.861, 0.671], [9.342, 4.059, 2.689], [7.96, 4.48, 10.493]], "Y": [[1.925, 9.193, 0.254], [1.913, 8.403, 4.93], [5.606, 2.643, 5.466], [9.319, 7.901, 10.663], [1.399, 1.716, 4.291], [7.419, 9.279, 7.951], [5.243, 6.854, 10.329], [6.685, 5.266, 2.295], [4.541, 7.103, 7.134]]}}, "structure_relaxed_by_dft": {"cubic_cell_side_angstrom": 10.715, "positions_angstrom": {"Al": [[6.305, 10.192, 4.541], [2.598, 5.349, 5.068], [10.086, 6.536, 4.219], [9.454, 5.984, 8.157], [1.954, 5.881, 7.939], [1.041, 3.251, 1.451], [9.936, 9.599, 2.958], [5.232, 1.136, 1.613], [4.531, 10.322, 9.832], [8.104, 1.07, 3.17], [10.128, 0.85, 8.491], [7.606, 0.382, 10.415], [10.602, 8.378, 7.934]], "B": [[5.549, 5.234, 5.258], [1.421, 6.012, 0.781], [2.311, 0.791, 8.41], [1.268, 3.669, 6.463], [7.744, 8.061, 2.644], [10.582, 10.145, 6.286], [9.729, 3.36, 7.014], [3.749, 2.716, 2.771]], "O": [[8.506, 4.097, 1.228], [0.159, 0.338, 5.4], [4.976, 9.333, 3.683], [4.764, 2.821, 1.831], [8.944, 7.71, 8.217], [10.397, 9.767, 1.203], [2.794, 6.118, 1.162], [7.686, 0.596, 4.854], [10.66, 3.339, 2.853], [7.056, 7.323, 3.631], [0.932, 4.76, 0.606], [3.019, 0.762, 7.2], [5.782, 0.538, 0.041], [2.438, 6.593, 6.388], [3.604, 9.012, 6.28], [2.404, 10.357, 3.946], [0.419, 9.1, 9.402], [7.609, 3.25, 9.526], [7.339, 0.834, 8.654], [5.221, 0.366, 5.721], [5.09, 6.83, 1.831], [6.842, 8.797, 5.756], [0.52, 1.693, 0.859], [4.353, 5.084, 5.85], [2.898, 0.309, 9.574], [3.944, 2.235, 4.029], [6.266, 0.8, 2.985], [9.188, 2.271, 7.728], [0.763, 7.186, 0.593], [2.107, 3.651, 5.379], [9.478, 0.698, 10.083], [7.771, 9.363, 10.16], [6.507, 5.24, 0.117], [3.385, 6.41, 3.846], [6.664, 2.882, 6.948], [3.758, 0.131, 1.722], [3.406, 6.276, 8.8], [8.165, 9.31, 2.986], [8.931, 7.026, 5.492], [0.054, 3.042, 6.18], [6.358, 6.251, 5.851], [8.017, 7.35, 1.542], [9.232, 4.585, 7.181], [0.512, 8.891, 6.378], [1.055, 1.253, 8.375], [8.28, 0.996, 1.3], [9.946, 0.661, 2.941], [2.427, 2.942, 2.44], [0.395, 6.635, 8.194], [6.002, 4.552, 4.193], [9.023, 5.384, 3.35], [9.679, 10.225, 7.396], [5.081, 10.107, 8.157], [0.952, 5.976, 4.531], [3.978, 8.783, 10.456], [8.093, 2.871, 3.456], [8.935, 5.606, 9.802], [10.618, 8.18, 3.638], [2.899, 8.446, 2.392], [1.518, 4.229, 7.648], [6.016, 7.508, 8.53]], "Si": [[3.634, 9.868, 2.999], [7.52, 2.359, 8.157], [7.397, 7.362, 5.236], [3.58, 6.918, 2.342], [4.209, 10.429, 6.793], [9.953, 0.719, 1.023], [9.163, 3.874, 2.77], [7.908, 4.534, 10.456]], "Y": [[1.873, 9.263, 0.225], [1.904, 8.203, 4.832], [6.068, 2.344, 4.903], [9.389, 7.941, 10.597], [1.443, 1.72, 4.275], [7.278, 9.255, 8.026], [4.924, 6.793, 10.242], [6.739, 5.47, 2.322], [4.535, 7.134, 7.024]]}}, "run_times": ["melt and quench on the learned potential PET-MAD-S 1.6 (with VASP's single points, to correct its pressure), 6 runs (99 atoms): 4,478 to 8,270 s each on 4 vCPUs (AMD EPYC).", "r²SCAN+rVV10 relaxation in VASP, 6 runs (99 atoms): 296 to 944 s each on 16 vCPUs (AMD EPYC, Intel Xeon).", "r²SCAN response to a field in VASP, 4 runs (99 atoms): 849 to 1,207 s each on 16 vCPUs (AMD EPYC, Intel Xeon).", "r²SCAN+rVV10 force constants in VASP, 4 runs (99 atoms): 468 to 596 s each on 16 vCPUs (AMD EPYC, Intel Xeon).", "r²SCAN+rVV10 elastic constants in VASP, 6 runs (99 atoms): 414 to 1,186 s each on 16 vCPUs (AMD EPYC).", "HSE06 levels in VASP, 4 runs (99 atoms): 126 to 269 s each on 16 vCPUs (AMD EPYC, Intel Xeon).", "r²SCAN optical spectrum in VASP, 4 runs (99 atoms): 272 to 604 s each on 16 vCPUs (AMD EPYC, Intel Xeon)."]}